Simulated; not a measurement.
{"formula": "Cs2Co3FeF12", "space_group": "R-3m", "property": "magnetic ground state among collinear orders", "method": {"name": "r²SCAN+U (U = 2.3 eV on Co and 2.5 eV on Fe)", "program": "dft", "known_error": "On oxides and halides with a U in our tests, it told rightly whether a magnet has a net moment or is an antiferromagnet in 158 of 184, missed measured ordered moments by 0.3 μB on average, and gave an order to 10 of 11 that really have none. Its competing phases and elements may have used any of our builds. Put on one zero, their energies agreed within 0.13 meV per atom in nine of ten, but about one magnetic run in fifty ended in another state."}, "notes": ["The moments are spins alone, and a site's is that within a sphere whose radius is about 0.4 of its atom's shortest bond.", "A label such as F1 counts that element's sites, in the structure's order."], "caution": "Some of these results are doubtful; see the notes after them.", "values": {"magnetic_order": "ferrimagnetic", "kind_of_order_is_decided_in_this_method": true, "net_moment_μB_per_formula_unit": 5.0, "magnetisation_T": 0.21, "site_moments_μB": {"Co": 2.84, "Fe": -4.07, "F1": -0.05, "F2": 0.1}, "spin_polarisation_at_fermi_level_percent": -100, "whole_band_gap_of_the_insulating_spin_eV": 2.51, "list_of_orders": [{"order": "the ground state's order (spins opposed in none of the Co–Co pairs at 3.66 Å, all of the Co–Fe pairs at 3.70 Å and none of the Co–Co pairs at 6.35 Å)", "energy_meV_per_magnetic_atom": -32}, {"order": "spins opposed in none of the Co–Co pairs at 3.66 Å, half of the Co–Fe pairs at 3.70 Å and none of the Co–Co pairs at 6.35 Å", "energy_meV_per_magnetic_atom": -16.1}, {"order": "spins opposed in 2/3 of the Co–Co pairs at 3.66 Å, 2/3 of the Co–Fe pairs at 3.70 Å and 2/3 of the Co–Co pairs at 6.35 Å", "energy_meV_per_magnetic_atom": -11.6}, {"order": "parallel spins", "energy_meV_per_magnetic_atom": 0}]}, "structure": {"cell": {"a": 7.312, "c": 18.201}, "sites": [["Cs", "6c", 0, 0, 0.378], ["Co", "9d", 0.5, 0, 0.5], ["Fe", "3a", 0, 0, 0], ["F", "18h", 0.1264, 0.8736, 0.9405], ["F", "18h", 0.1293, 0.8707, 0.191]], "relaxed_in": "r²SCAN+U (U = 2.3 eV on Co and 2.5 eV on Fe)", "starting_structure": "a guess, made by putting other elements into another crystal's structure, and relaxing or resizing it with learned potentials"}, "ground_state": {"method": "r²SCAN+U", "program": "dft", "energy_above_hull_meV_per_atom": 1}, "notes_on_the_results": {"notes": ["By their coarse meshes of k-points, the list's energies can be several meV off.", "The polarisation is averaged over about 0.1 eV, and is negative since it favours the minority spin.", "Spins are parallel out to 3.66 Å, and opposed in all of the Co–Fe pairs at 3.70 Å.", "This is the lowest state found from nine collinear starts. The list's distances and energies, per Co or Fe atom, are from rougher runs with fewer k-points, on the structure relaxed from parallel spins. With the two compared states relaxed and with the full k-points, this state lies 33 meV per Co or Fe atom below parallel spins. The list leaves out further states, from −9.3 up.", "The electrons with a U may settle in several states, and this is the lowest that a search found in this cell. A run that starts from free atoms' orbitals, with high parallel spins, ends instead in another metallic state. That lies 6 meV per atom above the lowest state that a search of the orbitals finds, with both on a starting guess that a learned potential had relaxed and DFT hadn't.", "The ground state's Fermi level lies about 0.3 eV below a gap of about 1.6 eV, with 1 hole between them for every 18 atoms. It is a half-metal, with its gap in the majority spin.", "The crystal comes out as a metal with its U, which suits insulators: a U favours moments, and an order of charges or orbitals that would open a gap can be missed."]}}